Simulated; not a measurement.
{"formula": "La2Zr2O7", "space_group": "C2/m", "property": "Seebeck coefficient against doping and temperature", "of": {"carriers": "holes"}, "method": {"name": "Boltzmann equation at a constant relaxation time, on r²SCAN's bands with spin–orbit coupling", "program": "The DFT code and BoltzTraP2 26.3.1", "known_error": "In our only tests with gaps over 1 eV in r²SCAN, on three oxides and TiCoSb, whose gaps reach 2.2 eV, it fell short of all 14 measured coefficients, typically by a third."}, "notes": ["BoltzTraP2 interpolated the bands from 272 k-points that symmetry leaves distinct, and misses further points near the edges by about 1 meV.", "Each mass is that of one parabolic band with as many holes and the same conductivity or Seebeck coefficient.", "The values without an axis are for grains of all orientations side by side. In so low a symmetry the axes are the conductivity's principal ones, which are found anew at each doping and temperature.", "While one sign of carrier conducts, the coefficient depends on how the relaxation time changes with energy, and not on its length. The second set of values has scattering in proportion to the density of states, which in doped crystals missed measurements by more, nearly always falling short, and sometimes had the wrong sign.", "Doping only moves the Fermi level in the static crystal's bands, which is crude at 10²¹ per cm³. Phonon drag and polarons are left out, and whether the crystal can be so doped or so heated isn't calculated.", "The remaining notes are on the crystal's structure and ground state.", "The gap in r²SCAN is typically 20 to 30% too narrow, by our tests."], "caution": "Some of these results are doubtful; see the notes after them.", "values": {"net_doping_per_cm3": [1e+18, 1e+19, 1e+20, 1e+21], "seebeck_coefficient_microvolt_per_K": {"300 K": [693, 495, 302, 133], "600 K": [781, 583, 385, 192], "900 K": [824, 625, 427, 231]}, "seebeck_coefficient_with_scattering_by_density_of_states_microvolt_per_K": {"300 K": [597, 399, 208, 56], "600 K": [711, 513, 316, 132], "900 K": [771, 573, 375, 184]}, "seebeck_coefficient_by_axis_microvolt_per_K": {"best conducting": {"300 K": [702, 504, 310, 135], "600 K": [778, 580, 382, 186], "900 K": [813, 614, 416, 218]}, "second": {"300 K": [671, 473, 280, 108], "600 K": [766, 567, 370, 180], "900 K": [824, 626, 428, 236]}, "third": {"300 K": [692, 495, 306, 168], "600 K": [824, 626, 429, 240], "900 K": [870, 672, 474, 278]}}, "conductivity_over_relaxation_time_1e18_per_ohm_m_s": {"300 K": [0.012, 0.12, 1.1, 9.2], "600 K": [0.0071, 0.071, 0.7, 6.2], "900 K": [0.0051, 0.051, 0.5, 4.6]}, "conductivity_over_relaxation_time_by_axis_1e18_per_ohm_m_s": {"best conducting": {"300 K": [0.023, 0.23, 2.2, 19], "600 K": [0.014, 0.14, 1.4, 12], "900 K": [0.0098, 0.098, 0.97, 8.9]}, "second": {"300 K": [0.0086, 0.086, 0.82, 5.9], "600 K": [0.0045, 0.045, 0.44, 3.7], "900 K": [0.0031, 0.031, 0.3, 2.8]}, "third": {"300 K": [0.0035, 0.034, 0.33, 2.7], "600 K": [0.0026, 0.026, 0.26, 2.4], "900 K": [0.0023, 0.023, 0.23, 2.2]}}, "fermi_level_below_the_valence_band_top_eV": {"300 K": [-0.14, -0.08, -0.02, 0.06], "600 K": [-0.36, -0.24, -0.12, 0.01], "900 K": [-0.59, -0.41, -0.24, -0.05]}, "conductivity_mass_in_electron_masses": {"300 K": [2.4, 2.4, 2.5, 3.1], "600 K": [4.0, 4.0, 4.0, 4.5], "900 K": [5.6, 5.6, 5.6, 6.1]}, "seebeck_mass_in_electron_masses": {"300 K": [4.7, 4.7, 4.8, 5.1], "600 K": [4.6, 4.6, 4.6, 4.5], "900 K": [4.3, 4.3, 4.3, 4.2]}, "highest_power_factor_over_relaxation_time_1e10_W_per_m_K2_s": {"300 K": 17, "600 K": 23, "900 K": 25}, "doping_at_that_power_factor_per_cm3": {"300 K": 7e+20, "600 K": 1e+21, "900 K": 1e+21}, "seebeck_coefficient_at_that_power_factor_microvolt_per_K": {"300 K": 159, "600 K": 192, "900 K": 231}, "gap_of_these_bands_eV": 4.59}, "structure": {"cell": {"a": 7.189, "b": 10.04, "c": 5.651, "beta": 100.51}, "sites": [["La", "4g", 0, 0.3072, 0], ["Zr", "4i", 0.2531, 0, 0.4023], ["O", "2c", 0, 0, 0.5], ["O", "4i", 0.4412, 0, 0.7195], ["O", "8j", 0.2327, 0.1642, 0.2057]], "relaxed_in": "r²SCAN", "starting_structure": "a calculated one from the Alexandria database"}, "ground_state": {"method": "r²SCAN", "program": "dft", "energy_above_hull_meV_per_atom": 156, "magnetic_order": "none"}, "notes_on_the_results": {"notes": ["The bands have a gap of 4.59 eV, against a gap of 4.60 eV without spin–orbit coupling. r²SCAN puts empty f bands too low and filled ones too high, so these results would be unreliable if the narrow f bands of La lay near a band edge, which this calculation doesn't tell.", "Within 0.3 eV of their top, the valence bands have maxima at a point near k = (0.32, 0.99, −0.28) (2 valleys), at Γ (one valley, 0.09 eV lower), at a point near k = (0.15, 0.01, −0.08) (2 valleys, 0.17 eV lower), at a point near k = (0.56, 0, 0.42) (2 valleys, 0.18 eV lower) and further off at other points. Here k is in the reciprocal axes of the conventional cell. Valleys with a barrier of under 15 meV between them count as one.", "The highest power factor is sought among the dopings of 10¹⁷ to 10²¹ per cm³ that give the coefficient the carriers' own sign, and leave the Fermi level within 0.5 eV of the gap. At 600 and 900 K it is still rising at one of those limits.", "The remaining notes are on the crystal's structure and ground state.", "The crystal lies 156 meV per atom above another structure of this formula, a measured one (COD 2002248) in space group Fd-3m."]}, "run_times": {"this_property": ["r²SCAN+SOC single point with band energies, 3 runs (11 atoms, 48 k-points): from 8 s (bands at 26 k-points) to 48 s (bands at 219 k-points) on 16 vCPUs (AMD EPYC), summing to 71 s.", "BoltzTraP2, band interpolation and Boltzmann transport (11 atoms, 14 bands, 272 irreducible k-points): 7 s on 4 vCPUs (AMD EPYC).", "BoltzTraP2, band interpolation and search for valleys (11 atoms, 14 bands, 272 irreducible k-points): 3 s on 4 vCPUs (AMD EPYC).", "Together these used 20 vCPU-minutes."]}}